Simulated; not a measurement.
{"formula": "Cr3Rh3Ir2", "space_group": "Immm", "property": "orbital make-up of the electronic states", "method": {"name": "r²SCAN, with Löwdin's projections of the states", "program": "our DFT code", "known_error": "In our tests on 61 crystals, our DFT code and VASP agreed within 0.05 eV on a centre and 1 point on a share nine times in ten, but another choice of orbitals often changes a share by 10 to 60% of itself, and typically moves a centre by 0.1 eV, or by 0.3 for an early metal's d and 0.7 for a metal's p."}, "notes": ["Our DFT code projects the states on free atoms' orbitals, made orthogonal by Löwdin's method, and our own script averages over energy, so counts and shares are approximate.", "A shell's centre is the mean energy of the middle 80% of its filled states, over all its element's atoms, and its marks are the means around their 10% and 90% points. Its count includes its share of the bonds, so a formally empty shell has one too.", "Energies are from the Fermi level, and states are counted down to −12 eV, or −17 for Cr 3d. A shell may have gaps between its marks, so its centre is a mean and needn't be a level. Weight in a distant band can pull a mark far out, and the centre too.", "Densities of states are of both spins, and are converged to about 5%, except beside narrow peaks and in dips. Those at the Fermi level are averaged over about 0.1 eV, so beside a steep edge they take in its tail.", "The rest of the states lies in shells that aren't named, such as most elements' outer s, or in no orbital, as between the atoms. Most metals' empty p shells aren't projected on, so their neighbours' counts and shares take in part of that weight.", "These states are calculated without spin–orbit coupling, which would split Ir 5d.", "The remaining notes are on the crystal's structure and ground state.", "r²SCAN puts the magnetic metals Cr, Fe and Co too low in energy beside many of their compounds, so one that has been made can seem unstable, most of all where that element is among its competing phases.", "r²SCAN can give a metal moments that are too large, or that the real one lacks, and can choose the wrong order.", "r²SCAN's large moments on Cr made several metals' volumes over 5% too large in our tests."], "values": {"filled_shells": {"Cr 3d": {"electrons_per_atom": 4.9, "centre_eV": -2.1, "lower_mark_eV": -4.7, "upper_mark_eV": -0.5}, "Rh 4d": {"electrons_per_atom": 8.2, "centre_eV": -2.96, "lower_mark_eV": -5.1, "upper_mark_eV": -0.9}, "Ir 5d": {"electrons_per_atom": 7.9, "centre_eV": -3.6, "lower_mark_eV": -6.0, "upper_mark_eV": -0.9}}, "states_at_the_fermi_level_per_eV_per_atom": 0.81, "mean_states_per_eV_per_atom_in_ranges_from_the_fermi_level": {"−1.5 to 0 eV": 1.27, "−0.3 to 0 eV": 0.83, "0 to 0.3 eV": 0.79, "0 to 1.5 eV": 0.76}, "shares_at_the_fermi_level_percent": {"Cr 3d": 35, "Rh 4d": 28, "Ir 5d": 24, "the rest": 13}, "states_at_the_fermi_level_per_eV_per_atom_of_its_element": {"Cr 3d": 0.74, "Rh 4d": 0.61, "Ir 5d": 0.78}}, "structure": {"cell": {"a": 3.759, "b": 3.819, "c": 15.276}, "sites": [["Cr", "2a", 0, 0, 0], ["Cr", "4j", 0.5, 0, 0.3732], ["Rh", "2c", 0.5, 0.5, 0], ["Rh", "4j", 0.5, 0, 0.125], ["Ir", "4i", 0, 0, 0.2515]], "relaxed_in": "r²SCAN", "starting_structure": "a calculated one from the Alexandria database"}, "ground_state": {"method": "r²SCAN", "program": "our DFT code", "energy_above_hull_meV_per_atom": 46, "magnetic_order": "ferrimagnetic"}, "notes_on_the_results": {"notes": ["Within 1.5 eV of the Fermi level the density of states, per eV and atom and averaged over about 0.1 eV, is highest (1.55) at −1.10 eV. Within 1.5 eV of the Fermi level it is lowest (0.36) at +1.45 eV."]}, "run_times": {"this_property": ["Our DFT code, r²SCAN single point with density of states (8 atoms, 10×10×10 k-mesh, 18×18×18 k-mesh for the density of states, spin-polarised): 76 s on 16 vCPUs (AMD EPYC)."]}}